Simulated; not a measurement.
{"formula": "Mg4Pd3Pt2", "space_group": "P-3m1", "property": "relaxed structure and formation energy", "method": {"name": "r²SCAN", "program": "our DFT code", "known_error": "On alloys and other crystals with few anions or none in our tests, it missed measured formation enthalpies by 0.05 eV per atom and volumes by 1.5% on average. Its competing phases and elements may have used any of our builds. Put on one zero, their energies agreed within 0.13 meV per atom in nine of ten, but about one magnetic run in fifty ended in another state."}, "notes": ["A learned potential took the relaxation's first steps, and DFT finished it. No distortion of lower symmetry was looked for, except any that an order of spins or orbitals brings, so the crystal may be unstable against one.", "The values with spin–orbit coupling rest on a further run, with no atom moved. All the others leave it out. In our tests on six compounds, our DFT code and VASP differed by 0.01 eV per atom on average in the coupling's effect on the formation energy.", "The hull is built from a list of measured and predicted phases of these elements, in the same method. Most of those were relaxed by a learned potential and then loosely by DFT, which in a few left the potential's cell as it was.", "In our tests the cohesive energies of 22 transition metals missed by 0.4 eV per atom on average, and a compound carries its elements' errors in proportion.", "The states at the Fermi level are averaged over about 0.1 eV.", "A label such as Mg1 counts that element's sites, in the structure's order.", "The formation energy is relative to hcp Mg, fcc Pd (ferromagnetic in r²SCAN, unlike the real metal; the moments lower that metal by about 10 meV per Pd atom) and fcc Pt.", "Our list of phases has no other structure of this formula, so none was compared."], "values": {"formation_energy_eV_per_atom": -0.707, "energy_above_hull_meV_per_atom": 60, "cohesive_energy_eV_per_atom": 4.1, "band_gap_eV": 0.0, "states_at_fermi_level_per_eV_per_atom": 0.29, "unenhanced_sommerfeld_coefficient_mJ_per_K2_per_mol_of_atoms": 0.68, "density_g_per_cm3": 9.59, "volume_Å3_per_atom": 15.52, "magnetic_order": "none", "formation_energy_with_spin_orbit_eV_per_atom": -0.685, "band_gap_with_spin_orbit_eV": 0.0, "states_at_fermi_level_with_spin_orbit_per_eV_per_atom": 0.3, "dimensions_of_bonding": 3, "is_polar": false, "nearest_neighbours_Å": {"Mg–Pd": 2.68, "Mg–Pt": 2.7}, "neighbours": {"Mg1": "4 Pd (3 at 2.68 and 1 at 2.73 Å), 3 Pt at 2.70 Å and 4 Mg (1 at 2.84 and 3 at 3.14 Å)", "Mg2": "4 Pd (1 at 2.68 and 3 at 2.70 Å), 4 Pt (3 at 2.71 and 1 at 2.73 Å) and 6 Mg (3 at 3.10 and 3 at 3.14 Å)", "Pd1": "8 Mg (6 at 2.70 and 2 at 2.73 Å) and 6 Pt at 3.14 Å", "Pd2": "4 Mg at 2.68 Å, 3 Pd at 2.80 Å and 4 Pt (1 at 2.90 and 3 at 3.08 Å)", "Pt": "7 Mg (3 at 2.70, 3 at 2.71 and 1 at 2.73 Å) and 7 Pd (1 at 2.90, 3 at 3.08 and 3 at 3.14 Å)"}, "lowest_mixture_of_other_formulas": [{"formula": "Mg2Pd3", "space_group": "C2/m", "share_of_atoms": 0.556, "formation_energy_eV_per_atom": -0.652, "structure_is_by_analogy": true}, {"formula": "MgPt", "space_group": "P4/mmm", "share_of_atoms": 0.444, "formation_energy_eV_per_atom": -0.912, "structure_is_by_analogy": true}], "energy_above_that_mixture_meV_per_atom": 60}, "structure": {"cell": {"a": 4.406, "c": 8.305}, "sites": [["Mg", "2c", 0, 0, 0.3287], ["Mg", "2d", "1/3", "2/3", 0.1071], ["Pd", "1a", 0, 0, 0], ["Pd", "2d", "1/3", "2/3", 0.43], ["Pt", "2d", "1/3", "2/3", 0.779]], "relaxed_in": "r²SCAN", "before_relaxation": {"source": "a calculated one from the Alexandria database", "space_group": "P-3m1", "cell": {"a": 4.445, "c": 8.376}, "sites": [["Mg", "2c", 0, 0, 0.3289], ["Mg", "2d", "1/3", "2/3", 0.1071], ["Pd", "1a", 0, 0, 0], ["Pd", "2d", "1/3", "2/3", 0.4301], ["Pt", "2d", "1/3", "2/3", 0.7788]]}}, "notes_on_the_results": {"notes": ["No lower state came from starting with parallel or opposed spins."]}, "run_times": {"relaxation_and_ground_state": ["The learned potential PET-MAD, first guess at the structure, which DFT may not use (9 atoms): 12 s on 4 vCPUs (AMD EPYC).", "Our DFT code, r²SCAN single point, 7 runs (9 atoms): from 9 s (288 k-points, light settings) to 18 s (288 k-points, spin-polarised, light settings) on 4 vCPUs (AMD EPYC), summing to 92 s.", "Our DFT code, r²SCAN single point, 4 runs (18 atoms, 144 k-points, spin-polarised, light settings): 9 to 20 s each on 16 vCPUs (AMD EPYC), summing to 52 s.", "Our DFT code, r²SCAN relaxation, 2 runs (9 atoms): 11 s (375 k-points, 5 steps) and 12 s (726 k-points, 4 steps) on 16 vCPUs (AMD EPYC).", "Our DFT code, r²SCAN single point with band energies (9 atoms, 375 k-points, bands at 208 k-points): 10 s on 16 vCPUs (AMD EPYC).", "Our DFT code, r²SCAN single point with density of states (9 atoms, 196 k-points, 1,568-point k-mesh for the density of states): 9 s on 16 vCPUs (AMD EPYC).", "Our DFT code, r²SCAN+SOC single point with density of states (9 atoms, 196 k-points, 1,568-point k-mesh for the density of states): 25 s on 16 vCPUs (AMD EPYC).", "Together these used 39 vCPU-minutes."]}}